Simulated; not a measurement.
{"formula": "Mg3ReH7", "space_group": "P6_3/mmc", "property": "vacancy", "of": {"defect": "H vacancy", "site": ["H", "2c", "1/3", "2/3", 0.25], "charge": 0}, "method": {"name": "r²SCAN supercell, relaxed in a fixed cell", "program": "dft", "known_error": "In 25 pure metals the vacancy's energy was 0.3 eV from the measured one on average and up to 1.1 eV off, and five vacancies other than O's in compounds with a gap were 0.2 to 1.1 eV too low; no alloy or metallic compound was checked, and of magnetic compounds only two oxides, whose O vacancies were 0.3 and 0.9 eV too high."}, "notes": ["It is in a supercell of 88 atoms that repeats every 9.6 Å.", "In the compound the chemical potential of H is at most its element's, and wherever it is lower, the vacancy costs less by as much.", "Only the neutral defect was calculated, though in a crystal with a gap a charged one may cost less.", "An element's sites are numbered in the order in which the structure lists them.", "The values leave out spin–orbit coupling.", "The remaining notes are on the crystal's structure and ground state.", "The gap in r²SCAN is typically 20 to 30% too narrow, by our tests."], "caution": "Some of these results are doubtful; see the notes after them.", "values": {"formation_energy_with_its_atom_put_in_its_element_eV": 1.25, "the_same_with_no_atom_moved_eV": 1.27, "element_as": "H₂ molecules", "change_of_net_moment_muB": 1.0}, "structure": {"cell": {"a": 4.822, "c": 10.553}, "sites": [["Mg", "2b", 0, 0, 0.25], ["Mg", "4f", "1/3", "2/3", 0.0686], ["Re", "2a", 0, 0, 0], ["H", "2c", "1/3", "2/3", 0.25], ["H", "12k", 0.1685, 0.337, 0.5981]], "relaxed_in": "r²SCAN", "starting_structure": "a calculated one from the Materials Project"}, "ground_state": {"method": "r²SCAN", "program": "dft", "energy_above_hull_meV_per_atom": 0, "magnetic_order": "none"}, "notes_on_the_results": {"notes": ["Another defect let the crystal relax to a form that is 2 meV per atom lower, so the crystal is unstable at 0 K, and these numbers are for the undistorted form.", "Of the sites that DFT relaxed, the cheapest is H1.", "Relaxing moves the nearest atoms: 2 Mg by 0.03 Å inwards.", "The crystal's gap in r²SCAN is 3.01 eV, and the vacancy leaves 1.0 electrons in it, about 1.2 eV above the valence band, and 1.0 empty states in it, about 2.7 eV above the valence band.", "A learned potential (PET-OMat) finds the crystal itself ready to distort, which may be its own error, so DFT started from the undistorted crystal. Other minima weren't looked for, and one may be lower. Also relaxed: H2, 0.26 eV higher (its largest move is Mg's 0.38 Å, its shortest new contact is H–Mg at 2.09 Å and its highest filled level lies about 0.4 eV above the valence band)."]}, "run_times": {"this_property": ["The learned potential PET-OMat, relaxations of a supercell with a vacancy (87 atoms, 2 defect positions): 1.8 min on 16 vCPUs (AMD EPYC).", "r²SCAN relaxation in a fixed cell, 5 runs (2×2×2 k-mesh): from 10 s (88 atoms, 4 steps) to 22 s (87 atoms, spin-polarised, 5 steps) on 16 vCPUs (AMD EPYC), summing to 81 s.", "r²SCAN single point, 6 runs (87 atoms, spin-polarised): from 13 s (2×2×2 k-mesh) to 26 s (3×3×3 k-mesh) on 16 vCPUs (AMD EPYC), summing to 97 s.", "r²SCAN single point, 2 runs (22 atoms): 6 s (32 k-points) and 7 s (108 k-points) on 4 vCPUs (AMD EPYC).", "Together these used 77 vCPU-minutes.", "Its runs, timed or not, include those on the perfect crystal, but not any shared ones behind its element's energy."]}}